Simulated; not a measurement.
{"formula": "Sc2ReB6", "space_group": "Pbam", "property": "orbital make-up of the electronic states", "method": {"name": "r²SCAN, with Löwdin's projections of the states", "program": "our DFT code", "known_error": "In our tests on 61 crystals, our DFT code and VASP agreed within 0.05 eV on a centre and 1 point on a share nine times in ten, but another choice of orbitals often changes a share by 10 to 60% of itself, and typically moves a centre by 0.1 eV, or by 0.3 for an early metal's d and 0.7 for a metal's p."}, "notes": ["Our DFT code projects the states on free atoms' orbitals, made orthogonal by Löwdin's method, and our own script averages over energy, so counts and shares are approximate.", "A shell's centre is the mean energy of the middle 80% of its filled states, over all its element's atoms, and its marks are the means around their 10% and 90% points. Its count includes its share of the bonds, so a formally empty shell has one too.", "Energies are from the Fermi level, and states are counted down to −12 eV, or −17 for Sc 3d and B 2p. A shell may have gaps between its marks, so its centre is a mean and needn't be a level. Weight in a distant band can pull a mark far out, and the centre too.", "Densities of states are of both spins, and are converged to about 5%, except beside narrow peaks and in dips. Those at the Fermi level are averaged over about 0.1 eV, so beside a steep edge they take in its tail.", "The rest of the states lies in shells that aren't named, such as most elements' outer s, or in no orbital, as between the atoms. Most metals' empty p shells aren't projected on, so their neighbours' counts and shares take in part of that weight.", "The d shell of Sc is wide enough to take in part of the neighbours' states, so its weight in the filled states and at the Fermi level can be too high.", "These states are calculated without spin–orbit coupling, which would split Re 5d."], "structure": {"cell": {"a": 8.898, "b": 11.174, "c": 3.51}, "sites": [["Sc", "4g", 0.0563, 0.1294, 0], ["Sc", "4g", 0.1779, 0.4137, 0], ["Re", "4g", 0.1398, 0.68, 0], ["B", "4h", 0.0207, 0.2878, 0.5], ["B", "4h", 0.0531, 0.5653, 0.5], ["B", "4h", 0.0976, 0.973, 0.5], ["B", "4h", 0.13, 0.8177, 0.5], ["B", "4h", 0.2049, 0.2362, 0.5], ["B", "4h", 0.2468, 0.0787, 0.5]], "relaxed_in": "r²SCAN", "starting_structure": "a calculated one from the Materials Project"}, "values": {"filled_shells": {"Sc 3d": {"electrons_per_atom": 1.8, "centre_eV": -2.97, "lower_mark_eV": -8.2, "upper_mark_eV": -0.6}, "Re 5d": {"electrons_per_atom": 5.8, "centre_eV": -3.0, "lower_mark_eV": -7.5, "upper_mark_eV": -0.4}, "B 2p": {"electrons_per_atom": 2.6, "centre_eV": -4.42, "lower_mark_eV": -9.2, "upper_mark_eV": -1.5}}, "states_at_the_fermi_level_per_eV_per_atom": 0.21, "mean_states_per_eV_per_atom_in_ranges_from_the_fermi_level": {"−1.5 to 0 eV": 0.32, "−0.3 to 0 eV": 0.35, "0 to 0.3 eV": 0.13, "0 to 1.5 eV": 0.14}, "shares_at_the_fermi_level_percent": {"Re 5d": 48, "B 2p": 29, "Sc 3d": 19, "the rest": 5}, "states_at_the_fermi_level_per_eV_per_atom_of_its_element": {"Sc 3d": 0.18, "Re 5d": 0.92, "B 2p": 0.091}}, "ground_state": {"method": "r²SCAN", "program": "our DFT code", "energy_above_hull_meV_per_atom": 0, "magnetic_order": "none"}, "notes_on_the_results": {"notes": ["Within 1.5 eV of the Fermi level the density of states, per eV and atom and averaged over about 0.1 eV, is highest (0.46) at −1.20 eV. Within 1.5 eV of the Fermi level it is lowest (0.094) at +0.85 eV."]}, "run_times": {"this_property": ["Our DFT code, r²SCAN single point with density of states (36 atoms, 160 k-points, 912-point k-mesh for the density of states): 1.7 min on 16 vCPUs (AMD EPYC)."]}}